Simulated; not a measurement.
{"formula": "Co4IrGa5", "space_group": "P4/mmm", "property": "magnetic ground state among collinear orders", "method": {"name": "r²SCAN", "program": "dft", "known_error": "On metals of V to Ni other than oxides and halides in our tests, it told rightly whether a magnet has a net moment or is an antiferromagnet in 82 of 96, made strong magnets' net moments 14% too large on average, and gave moments to 13 of 22 that have no magnetic order. Its competing phases and elements may have used one too. Put on one zero, their energies agreed within 0.13 meV per atom in nine of ten, but about one magnetic run in fifty ended in another state."}, "notes": ["The moments are spins alone, and a site's is that within a sphere whose radius is about 0.4 of its atom's shortest bond.", "A label such as Co1 counts that element's sites, in the structure's order.", "The values with spin–orbit coupling rest on a further run, with no atom moved and the spins started along c. All the others leave it out.", "r²SCAN puts the magnetic metals Cr, Fe and Co too low in energy beside many of their compounds, so one that has been made can seem unstable, most of all where that element is among its competing phases.", "Plain r²SCAN's moments in the antiferromagnetic metals that we tested were about right where the measured ones are large, but 1 to 2 μB too high where those are about 2 μB or less. Plain r²SCAN also gives moments, small or large, to many metals that have no magnetic order."], "caution": "Some of these results are doubtful; see the notes after them.", "structure": {"cell": {"a": 2.922, "c": 14.192}, "sites": [["Co", "2g", 0, 0, 0.2071], ["Co", "2g", 0, 0, 0.4023], ["Ir", "1a", 0, 0, 0], ["Ga", "1d", 0.5, 0.5, 0.5], ["Ga", "2h", 0.5, 0.5, 0.1116], ["Ga", "2h", 0.5, 0.5, 0.3051]], "relaxed_in": "r²SCAN", "starting_structure": "a calculated one from the Alexandria database"}, "values": {"magnetic_order": "antiferromagnetic", "kind_of_order_is_decided_in_this_method": true, "net_moment_μB_per_formula_unit": 0.0, "site_moments_μB": {"Co1": [0.75, -0.75], "Co2": [0.79, -0.79]}, "with_spin_orbit": {"sizes_of_spin_moments_μB": {"Co": 0.75}}, "without_it_on_the_same_k_points": {"sizes_of_spin_moments_μB": {"Co": 0.75}}, "list_of_orders": [{"order": "spins opposed in all of the Co2–Co2 pairs at 2.79 Å, all of the Co1–Co2 pairs at 2.79 Å, none of the Co1–Co1 pairs at 2.91 Å and none at 5.92 Å", "energy_meV_per_magnetic_atom": -30}, {"order": "the ground state's order (spins opposed in all of the Co2–Co2 pairs at 2.79 Å, all of the Co1–Co2 pairs at 2.79 Å, none of the Co1–Co1 pairs at 2.91 Å and all at 5.92 Å)", "energy_meV_per_magnetic_atom": -29}, {"order": "spins opposed in all of the Co2–Co2 pairs at 2.79 Å, half of the Co1–Co2 pairs at 2.79 Å, none of the Co1–Co1 pairs at 2.91 Å and none at 5.92 Å", "energy_meV_per_magnetic_atom": -18.0}, {"order": "parallel spins (0.6 μB on Co)", "energy_meV_per_magnetic_atom": 0}]}, "ground_state": {"method": "r²SCAN", "program": "dft", "energy_above_hull_meV_per_atom": 26}, "notes_on_the_results": {"notes": ["By their coarse meshes of k-points, the list's energies can be several meV off.", "Spins are opposed in all of the Co1–Co2 pairs at 2.77 Å and in all of the Co2–Co2 pairs at 2.77 Å. The spins form alternating (001) layers, 2.8 to 5.9 Å apart.", "This is the lowest state found from 27 collinear starts. The list's distances and energies, per Co, are from rougher runs with fewer k-points, on the structure relaxed from parallel spins. With the two compared states relaxed and with the full k-points, this state lies 30 meV per Co below parallel spins. The order that is lowest in the list has no final run to set against this one, so the pattern of the opposed spins is in doubt. The list leaves out further states, from −16.3 up."]}}